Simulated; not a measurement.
{"material": "amorphous SiO₂/largely crystalline HfO₂ with an oxide layer of 75% Lu and 25% P", "family": "dipole layers between amorphous silica and largely crystalline hafnia", "design": {"dopant": "Lu", "codopant": "P", "share": 25}, "added_cations_1e14_per_cm2": {"Lu": 5.44, "P": 1.81}, "method": "Learned potentials made this structure. NEP89 quenched the two films, and PET-MAD relaxed them, and then, with every mass set to 25 u, melted the middle of the stack at 5000 K, held it at 3200 K for 4.5 ps, cooled it to 1400 K in 9 ps and then to 100 K, and relaxed it. r²SCAN at 500 eV (PAW, Γ point, dipole correction) then relaxed it for up to 12 steps, towards 0.12 eV/Å. Atoms tagged 0 stayed where the potentials put them, and those tagged 2 moved as one body. The undoped stacks' and crystalline oxides' values were calculated beforehand in the DFT code, with the same PAW files. A threshold shift is the vacuum step of a blank, which is the same stack with a layer of HfO₂, less this stack's. In trials with P alone, no chain of bonds joined the silica to the hafnia in 3 of 16 cells. The shift of such a cell is that of two separate faces with the oxide between them, and not of a bonded gate stack.", "check_against_measurements": "This method missed its check: for six elements, differences between mean shifts were 0.32 V off, where 0.25 was allowed and predicting no change gives 0.44. That supports a large change's direction, and not its size. The other quantities are unchecked. No measured shift was compared for Lu. No measured shift was compared for P.", "limits": "There is no silicon channel, gate metal or fixed charge, and the layer was put at the interface by hand. The potentials have no explicit long-range electrostatics. PET-MAD's energies favour large dipoles more than r²SCAN's do, so it probably exaggerates differences between layers. The slab's free faces can set its gap. The melt's height is fixed by an assumed volume for each oxide, which the added thickness mostly repeats.", "note": "This is one small glass. Its step scatters from glass to glass by 0.6 to 1.2 V, depending on the layer, so only the mean of many is a prediction. A state's shares are as the DFT code divides it among the atoms, and another division would give other shares.", "zero_of_the_shifts": "The blank only adds HfO₂ to HfO₂, which should shift nothing, yet its vacuum step lies 0.26 ± 0.05 V from that of the stack with no layer, for an unknown cause. So the zero of these shifts is unsure by about that much, and those from the blank were mostly more negative than the measured ones.", "threshold_shift_of_all_cells_V": {"mean": -0.301, "standard_error": 0.088, "cells": 125, "mean_from_the_stack_with_no_layer": -0.046}, "r2SCAN": {"vacuum_step_hafnia_less_silica_eV": -2.358, "slab_gap_eV": 2.817, "highest_filled_state_shares": {"O": 0.8, "Si": 0.02, "Hf": 0.0, "Lu": 0.17, "P": 0.0}, "lowest_empty_state_shares": {"O": 0.4, "Si": 0.0, "Hf": 0.6, "Lu": 0.0, "P": 0.0}, "threshold_shift_V": 0.698, "largest_force_left_eV_per_angstrom": 0.073, "dopants": {"Lu": {"effective_coordination_number": 4.99, "oxygen_bond_angstrom": 2.18, "share_of_its_oxygens_on_Si": 0.33, "share_of_its_oxygens_on_Hf": 0.38}, "P": {"effective_coordination_number": 3.96, "oxygen_bond_angstrom": 1.536, "share_of_its_oxygens_on_Si": 0.0, "share_of_its_oxygens_on_Hf": 0.62}}, "Si_O_Si_bridges": 45, "oxygens_on_one_Si": 6, "O_O_bonds": 0}, "structure_from_the_learned_potentials": {"cell_angstrom": [10.5, 10.5, 29.0], "elements": "O O O O O O Si O O O O Si O Si O O O O O O Si Si O O O Si O O Si Si O O Si O O O Si Si O O O Si O Si O Si O O O O O Si Si Si O O Si Si O Si O Si O Si O O O Si O O O Si O Hf Hf O O Hf O Hf Hf O O Hf O O Hf O O O O O Hf Hf Hf O O O O O O Hf O Hf O O O Hf O Hf O Hf Hf Hf O O Hf O O O O O O Hf O O O O O O O O Hf O O O Hf Hf O O Hf Hf O O O O O Lu O Lu Lu O Lu O O O O O O Lu P Lu P O O O", "tags": "0111001010010010101010111001010000101100101101000110011100100100110111011222112211222222211111112221222212221112211111212111122211211221212221111111111111111111111111", "positions_angstrom": [[5.513, 0.102, 5.372], [9.787, 0.55, 9.658], [7.013, 7.853, 14.288], [6.445, 6.938, 9.827], [1.048, 9.253, 6.135], [4.401, 6.578, 8.26], [4.317, 3.673, 9.494], [0.268, 1.223, 5.33], [6.016, 1.251, 12.375], [9.171, 1.807, 7.317], [7.974, 6.078, 5.202], [4.742, 2.227, 12.068], [6.774, 4.021, 6.181], [9.333, 6.546, 7.944], [8.216, 0.267, 11.657], [2.059, 8.61, 8.449], [8.274, 8.851, 9.892], [5.366, 3.629, 8.262], [9.144, 6.49, 9.552], [2.837, 3.448, 8.822], [5.168, 7.647, 9.159], [8.251, 4.642, 5.981], [4.417, 4.962, 10.516], [7.87, 7.107, 11.89], [4.955, 3.698, 12.722], [6.03, 10.327, 8.386], [4.247, 4.987, 6.218], [6.263, 0.184, 9.94], [10.263, 1.562, 8.469], [2.548, 8.81, 10.008], [8.074, 7.434, 7.389], [4.642, 2.486, 5.963], [9.298, 1.867, 5.696], [9.106, 3.44, 5.259], [10.239, 9.176, 11.607], [2.879, 0.58, 5.871], [6.565, 10.492, 11.519], [0.694, 7.917, 12.13], [4.71, 0.629, 7.845], [7.489, 8.835, 5.276], [7.932, 9.992, 17.951], [4.408, 0.924, 6.255], [1.767, 7.76, 10.922], [2.067, 0.973, 11.81], [7.22, 0.104, 7.332], [4.455, 5.181, 12.15], [5.75, 8.758, 8.149], [9.016, 5.047, 7.37], [2.831, 7.26, 6.315], [1.281, 4.83, 10.517], [2.333, 10.29, 10.694], [1.318, 0.357, 6.251], [1.547, 7.996, 7.041], [1.508, 3.46, 9.812], [3.022, 5.466, 12.832], [0.185, 2.996, 9.003], [7.268, 7.373, 5.956], [4.265, 6.544, 6.638], [6.153, 9.054, 12.103], [5.257, 3.793, 6.65], [1.049, 0.831, 7.788], [6.588, 7.581, 12.792], [5.643, 7.14, 5.996], [7.098, 10.354, 5.72], [4.638, 2.41, 10.464], [4.126, 8.414, 10.126], [0.276, 7.023, 7.324], [9.22, 9.911, 10.629], [5.425, 6.428, 12.592], [1.602, 2.318, 11.022], [8.124, 0.929, 5.058], [7.95, 7.291, 10.301], [4.103, 5.382, 18.908], [0.47, 1.968, 23.511], [0.47, 7.222, 23.509], [5.722, 3.121, 23.932], [6.038, 9.908, 19.806], [2.13, 4.917, 18.029], [9.224, 8.372, 23.934], [9.221, 9.808, 22.405], [0.332, 2.862, 19.869], [0.505, 3.673, 18.113], [2.215, 8.37, 23.935], [7.47, 7.224, 23.514], [7.469, 0.718, 21.924], [3.969, 0.718, 21.922], [2.22, 4.557, 22.412], [5.72, 8.372, 23.942], [9.22, 5.93, 23.882], [5.883, 4.346, 20.398], [5.719, 2.08, 19.458], [2.214, 8.711, 20.389], [5.9, 0.555, 18.085], [3.882, 9.263, 16.553], [7.508, 3.11, 19.931], [5.721, 7.368, 20.325], [7.473, 3.444, 22.118], [3.97, 5.97, 21.927], [0.473, 5.961, 21.93], [6.748, 7.446, 17.713], [0.472, 3.435, 22.12], [3.969, 7.22, 23.514], [5.717, 0.68, 23.879], [2.219, 9.805, 22.404], [3.181, 3.033, 18.031], [0.47, 8.685, 22.111], [2.223, 5.928, 23.884], [5.722, 4.561, 22.408], [1.84, 6.341, 19.512], [4.191, 3.436, 19.734], [5.955, 4.622, 16.461], [5.72, 9.809, 22.41], [9.224, 4.559, 22.411], [5.032, 6.342, 17.072], [3.998, 7.92, 18.146], [6.482, 2.15, 16.861], [2.019, 1.386, 17.211], [3.9, 0.33, 17.938], [2.218, 3.117, 23.94], [5.759, 9.909, 16.35], [3.97, 3.443, 22.123], [0.978, 5.36, 14.642], [2.201, 3.835, 20.315], [3.805, 7.271, 20.016], [10.395, 6.586, 12.34], [9.219, 0.678, 23.878], [3.971, 8.692, 22.125], [0.469, 0.711, 21.926], [9.004, 1.684, 19.49], [9.245, 4.152, 20.371], [7.469, 5.971, 21.93], [0.255, 0.141, 16.965], [7.163, 8.365, 19.45], [9.22, 3.12, 23.937], [5.718, 5.93, 23.882], [2.607, 0.032, 15.711], [7.47, 1.974, 23.507], [0.587, 7.669, 20.226], [7.469, 8.692, 22.123], [2.219, 0.675, 23.876], [3.969, 1.97, 23.508], [9.795, 10.472, 18.654], [1.052, 1.119, 19.14], [9.268, 8.995, 20.204], [3.163, 5.534, 16.478], [9.761, 8.074, 15.993], [4.439, 7.549, 15.564], [7.745, 9.097, 15.77], [9.083, 10.485, 14.666], [0.788, 4.775, 12.564], [2.59, 6.61, 14.615], [1.46, 8.33, 13.526], [9.435, 1.389, 13.2], [0.418, 6.077, 17.177], [8.184, 3.634, 15.76], [1.7, 8.088, 16.282], [3.449, 1.387, 12.572], [9.963, 3.336, 13.504], [1.25, 2.448, 15.821], [0.696, 9.849, 14.91], [7.055, 3.578, 16.756], [10.338, 3.935, 15.586], [0.376, 7.571, 16.902], [7.608, 3.966, 18.163], [0.926, 0.665, 12.948], [0.159, 8.278, 18.301]]}, "structure_after_r2SCAN": {"cell_angstrom": [10.5, 10.5, 29.0], "elements": "O O O O O O Si O O O O Si O Si O O O O O O Si Si O O O Si O O Si Si O O Si O O O Si Si O O O Si O Si O Si O O O O O Si Si Si O O Si Si O Si O Si O Si O O O Si O O O Si O Hf Hf O O Hf O Hf Hf O O Hf O O Hf O O O O O Hf Hf Hf O O O O O O Hf O Hf O O O Hf O Hf O Hf Hf Hf O O Hf O O O O O O Hf O O O O O O O O Hf O O O Hf Hf O O Hf Hf O O O O O Lu O Lu Lu O Lu O O O O O O Lu P Lu P O O O", "tags": "0111001010010010101010111001010000101100101101000110011100100100110111011222112211222222211111112221222212221112211111212111122211211221212221111111111111111111111111", "positions_angstrom": [[5.513, 0.102, 5.372], [9.788, 0.575, 9.674], [7.154, 7.863, 14.287], [6.458, 6.944, 9.828], [1.048, 9.253, 6.135], [4.401, 6.578, 8.26], [4.32, 3.67, 9.489], [0.268, 1.223, 5.33], [6.042, 1.25, 12.367], [9.171, 1.807, 7.317], [7.974, 6.078, 5.202], [4.778, 2.233, 12.056], [6.774, 4.021, 6.181], [9.333, 6.546, 7.944], [8.231, 0.258, 11.664], [2.059, 8.61, 8.449], [8.3, 8.859, 9.882], [5.366, 3.629, 8.262], [9.151, 6.484, 9.548], [2.837, 3.448, 8.822], [5.177, 7.645, 9.156], [8.251, 4.642, 5.981], [4.467, 4.962, 10.506], [7.915, 7.118, 11.874], [5.022, 3.701, 12.709], [6.03, 10.327, 8.386], [4.247, 4.987, 6.218], [6.272, 0.171, 9.945], [10.263, 1.562, 8.469], [2.57, 8.815, 9.994], [8.074, 7.434, 7.389], [4.642, 2.486, 5.963], [9.298, 1.867, 5.696], [9.106, 3.44, 5.259], [10.27, 9.206, 11.604], [2.879, 0.58, 5.871], [6.588, 10.485, 11.519], [0.728, 7.954, 12.119], [4.71, 0.629, 7.845], [7.489, 8.835, 5.276], [8.169, 10.223, 17.875], [4.408, 0.924, 6.255], [1.778, 7.77, 10.901], [2.111, 0.996, 11.768], [7.22, 0.104, 7.332], [4.539, 5.184, 12.132], [5.75, 8.758, 8.149], [9.016, 5.047, 7.37], [2.831, 7.26, 6.315], [1.285, 4.851, 10.486], [2.369, 10.305, 10.667], [1.318, 0.357, 6.251], [1.547, 7.996, 7.041], [1.506, 3.474, 9.794], [3.107, 5.506, 12.791], [0.18, 3.002, 8.997], [7.268, 7.373, 5.956], [4.265, 6.544, 6.638], [6.182, 9.054, 12.133], [5.257, 3.793, 6.65], [1.049, 0.831, 7.788], [6.664, 7.588, 12.807], [5.643, 7.14, 5.996], [7.098, 10.354, 5.72], [4.65, 2.406, 10.455], [4.143, 8.411, 10.133], [0.276, 7.023, 7.324], [9.236, 9.917, 10.632], [5.504, 6.425, 12.618], [1.629, 2.334, 10.996], [8.124, 0.929, 5.058], [7.966, 7.3, 10.287], [4.401, 5.627, 18.81], [0.783, 2.236, 23.407], [0.784, 7.491, 23.405], [6.036, 3.389, 23.829], [6.291, 10.134, 19.726], [2.404, 5.117, 17.966], [9.538, 8.64, 23.83], [9.535, 10.076, 22.301], [0.624, 3.07, 19.806], [0.764, 3.885, 18.068], [2.529, 8.638, 23.831], [7.783, 7.492, 23.41], [7.783, 0.986, 21.821], [4.283, 0.986, 21.818], [2.534, 4.825, 22.308], [6.034, 8.64, 23.838], [9.534, 6.198, 23.779], [6.198, 4.6, 20.301], [6.025, 2.317, 19.37], [2.538, 8.982, 20.29], [6.148, 0.789, 17.987], [4.141, 9.497, 16.406], [7.81, 3.366, 19.829], [6.039, 7.592, 20.196], [7.787, 3.713, 22.014], [4.284, 6.238, 21.823], [0.787, 6.229, 21.826], [7.022, 7.722, 17.572], [0.785, 3.703, 22.016], [4.283, 7.489, 23.41], [6.031, 0.948, 23.775], [2.533, 10.074, 22.3], [3.479, 3.249, 17.985], [0.784, 8.953, 22.007], [2.537, 6.196, 23.78], [6.035, 4.829, 22.304], [2.152, 6.608, 19.42], [4.503, 3.689, 19.641], [6.221, 4.874, 16.365], [6.033, 10.077, 22.306], [9.538, 4.827, 22.307], [5.272, 6.582, 16.934], [4.292, 8.172, 18.022], [6.668, 2.398, 16.773], [2.313, 1.593, 17.112], [4.16, 0.555, 17.817], [2.532, 3.385, 23.836], [6.009, 10.149, 16.231], [4.284, 3.712, 22.019], [1.117, 5.557, 14.626], [2.497, 4.098, 20.22], [4.121, 7.532, 19.888], [10.427, 6.63, 12.348], [9.533, 0.946, 23.774], [4.285, 8.96, 22.021], [0.783, 0.979, 21.822], [9.289, 1.931, 19.401], [9.548, 4.396, 20.281], [7.783, 6.239, 21.826], [0.478, 0.464, 16.826], [7.46, 8.623, 19.331], [9.534, 3.388, 23.834], [6.032, 6.198, 23.778], [2.805, 0.211, 15.598], [7.784, 2.242, 23.403], [0.911, 7.947, 20.115], [7.783, 8.96, 22.019], [2.532, 0.944, 23.772], [4.283, 2.238, 23.404], [10.055, 10.736, 18.527], [1.327, 1.326, 19.05], [9.577, 9.286, 20.12], [3.415, 5.755, 16.413], [9.972, 8.228, 15.964], [4.631, 7.773, 15.435], [7.918, 9.157, 15.73], [9.228, 10.581, 14.627], [0.918, 4.85, 12.559], [2.768, 6.757, 14.533], [1.552, 8.397, 13.471], [9.489, 1.485, 13.16], [0.645, 6.283, 17.196], [8.405, 3.809, 15.646], [1.918, 8.257, 16.194], [3.48, 1.401, 12.556], [10.211, 3.357, 13.57], [1.718, 2.822, 15.805], [0.864, 9.977, 14.836], [7.291, 3.801, 16.653], [10.591, 4.088, 15.597], [0.615, 7.758, 16.847], [7.888, 4.181, 18.044], [0.977, 0.699, 12.911], [0.442, 8.551, 18.211]]}, "run_times": ["melt and quench of 2 cells with the learned potential PET-MAD, 64 runs (166 atoms): 4,031 to 7,036 s each on 4 vCPUs (AMD EPYC).", "r²SCAN relaxation, 126 runs (166 atoms): 109 to 1,159 s each on 16 vCPUs (AMD EPYC, Intel Xeon).", "HSE06 single point, 4 runs (166 atoms): 487 to 1,197 s each on 16 vCPUs (AMD EPYC, Intel Xeon)."]}